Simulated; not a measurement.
{"formula": "C2H5LiO2", "space_group": "Pbca", "property": "Bader charges", "method": {"name": "r²SCAN+rVV10, with Bader's analysis of the density", "program": "our DFT code", "known_error": "In our tests on over 100 crystals, our DFT code's and VASP's mean charges of an element differed by 0.01 e in the median, and by about 0.3 e at most, in perchlorates, where our DFT code's match a calculation with all the electrons."}, "notes": ["Sites are numbered by element in the order of the structure's list, and are given only where an element's atoms differ by 0.05 e or more.", "A Bader charge is not an oxidation state: in a salt it's usually smaller, and in an alloy it also counts how the atoms share the space.", "Our own script averages the atoms' charges, and gives any maximum of the density on a bond between two like atoms of a non-metal or metalloid to those atoms.", "The remaining notes are on the crystal's structure and ground state.", "The gap in r²SCAN+rVV10 is typically 20 to 30% too narrow, by our tests."], "structure": {"cell": {"a": 5.013, "b": 7.895, "c": 15.76}, "sites": [["Li", "8c", 0.1274, 0.1411, 0.0136], ["H", "8c", 0.0788, 0.5204, 0.2925], ["H", "8c", 0.1268, 0.7353, 0.1972], ["H", "8c", 0.1628, 0.1065, 0.4222], ["H", "8c", 0.1917, 0.6327, 0.8319], ["H", "8c", 0.2127, 0.1132, 0.6316], ["C", "8c", 0.1023, 0.6874, 0.6393], ["C", "8c", 0.1244, 0.063, 0.8466], ["O", "8c", 0.0571, 0.7123, 0.0671], ["O", "8c", 0.1584, 0.5319, 0.4225]], "relaxed_in": "r²SCAN+rVV10", "starting_structure": "a measured one from the Crystallography Open Database"}, "values": {"mean_charges_e": {"Li": 0.89, "H": 0.12, "C": 0.54, "O": -1.29}, "charges_of_unlike_sites_e": {"H1": 0.0, "H2": -0.02, "H3": 0.65, "H4": 0.0, "H5": -0.01, "C1": 0.58, "C2": 0.51}, "mean_basin_volumes_Å3": {"Li": 3.1, "H": 5.9, "C": 7.3, "O": 15.4}}, "ground_state": {"method": "r²SCAN+rVV10", "program": "our DFT code", "energy_above_hull_meV_per_atom": 166, "magnetic_order": "none"}, "run_times": {"this_property": ["Our DFT code, r²SCAN+rVV10 single point with Bader charges (80 atoms, 64 k-points): 45 s on 16 vCPUs (AMD EPYC)."]}}